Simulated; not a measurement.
{"formula": "Ba2Zn2Bi3", "space_group": "Cmcm", "property": "optical response and colour of a metal", "method": {"name": "r²SCAN+rVV10", "program": "dft", "known_error": "In our tests on 21 metals, its reflectance near 633 nm missed the measured one by 4 percentage points in the median, but by 19 to 28 in copper, TiN and AuAl₂, and in an earlier test by 38 in VN."}, "notes": ["The spectrum is that of independent particles, without local fields or spin–orbit coupling. The free electrons' damping isn't calculated, but taken as 0.1 eV. The transitions between bands are smeared by 0.1 eV, and their lifetimes, which would smooth peaks and dips, are left out.", "A reflectance is a flat surface's at normal incidence, and the colour is that of its mirror reflection in daylight. They and ε are means over polarisations. The film is free-standing and has that mean ε, and the sunlight is AM1.5G. The sphere is far smaller than the wavelength, and a value for a range is a mean over photon energy.", "The lowest plasmon is taken as the first energy at which ε₁ rises through zero with an ε₂ under 2, or under 5 if that zero is sharp. The strongest peak of energy loss can lie far higher. Over 8 eV ε₁ often grazes zero, so the plasmon can be many eV wide, and another zero could have counted. Its energy hasn't been tested against measurement."], "values": {"unscreened_plasma_energy_of_free_electrons_eV": 3.06, "least_unscreened_plasma_energy_over_polarisations_eV": 0.73, "polarisation_of_plasmon_and_onset": "along a", "lowest_plasmon_eV": 11.27, "interband_onset_eV": null, "reflectance_percent": {"450 nm": 50, "550 nm": 50, "633 nm": 52, "650 nm": 51}, "permittivity_at_633_nm": {"ε1": 6.7, "ε2": 22}, "interband_ε2": {"0.5 eV": 22, "0.75 eV": 16, "1 eV": 11, "1.25 eV": 11, "1.5 eV": 18, "2 eV": 22, "3 eV": 15, "5 eV": 6.2}, "colour_CIELAB": {"L*": 76, "a*": 1, "b*": 1, "C*": 1}, "sunlight_absorbed_by_an_opaque_piece_percent": 50, "daylight_through_a_10_nm_film_percent": 23, "width_of_hyperbolic_range_eV": 0.22, "absorption_of_a_small_sphere_in_water_um2_per_um3": {"400 to 700 nm": 13, "700 to 1350 nm": 5.0}, "mean_interband_ε2_from_800_to_2500_nm": 15}, "structure": {"cell": {"a": 5.295, "b": 23.278, "c": 7.108}, "sites": [["Ba", "4c", 0, 0.0278, 0.25], ["Ba", "4c", 0, 0.836, 0.25], ["Zn", "8f", 0, 0.3015, 0.5647], ["Bi", "4c", 0, 0.2179, 0.25], ["Bi", "8f", 0, 0.4172, 0.029]], "relaxed_in": "r²SCAN+rVV10", "starting_structure": "a calculated one from the Alexandria database"}, "ground_state": {"method": "r²SCAN+rVV10", "program": "dft", "energy_above_hull_meV_per_atom": 70, "magnetic_order": "none"}, "notes_on_the_results": {"notes": ["The free electrons' plasma energy is 3.06 eV (3.8 along a, 0.7 along b and 3.6 along c). The plasmon is given for light polarised along a, where the crystal conducts best. That polarisation's ε₁ first rises through zero at 1.00 eV, but with an ε₂ of 17 that is too damped to count as a plasmon. The lowest zero that is sharp, or has little loss, is the plasmon at 11.27 eV.", "Up to 8 eV, the mean ε₂ of the transitions between bands has local peaks of 23 at 0.5 eV and 23 at 1.8 eV. For light polarised along a, the ε₂ of the transitions between bands is already over 1 at 0.3 eV, the lowest energy that is looked at, so no onset is given. A clear window, in which it stays under 1 just above the plasmon, is looked for only where the plasmon lies under 5 eV.", "At 633 nm, by axis, ε is 7.1 + 17i along a, 2.4 + 27i along b and 10 + 23i along c. Depending on the polarisation, it reflects 46% along a, 57% along b and 52% along c, a contrast of 11 points.", "The absorption of a small sphere of it in water has no strong, clear peak between 0.5 and 5 eV, but rises to 86 μm² per μm³ by 5 eV. The sphere's plasmon needs ε₁ near −3.5 and a small ε₂.", "From 0.3 eV, the lowest energy that is looked at, to 0.52 eV the crystal is hyperbolic: ε₁ is negative for one polarisation and positive for another, and in both larger in size than ε₂. The loss matters least at 0.30 eV, where ε is −111 + 58i along a, 23 + 8.2i along b and −72 + 63i along c. Its upper end is set by the negative ε₁, and just beyond it ε is −25 + 26i along a.", "The remaining notes are on the crystal's structure and ground state.", "Spin–orbit coupling takes the ground state's density of states at the Fermi level from 0.22 to 0.27 per eV per atom."]}, "run_times": {"this_property": ["r²SCAN+rVV10 single point with independent-particle optics (14 atoms, 162 k-points, 230 bands, k·p interpolation between the k-points): 54 s on 16 vCPUs (AMD EPYC)."]}}